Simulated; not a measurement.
{"formula": "GaPSeS3", "space_group": "P1", "property": "lattice thermal conductivity", "of": {"temperature_K": 300}, "method": {"name": "the phonons' Boltzmann equation with three-phonon, four-phonon and isotope scattering, and wave-like tunnelling between branches, on forces from r²SCAN", "program": "The DFT code, phono3py 4.13 and FourPhonon 1.3, with our own scripts for the force constants", "known_error": "In our test of r²SCAN near 300 K on 44 crystals that are bonded in three dimensions, it lay typically 13% above single crystals' measured values and 50% above polycrystals', and one in ten was off by a factor of 2."}, "notes": ["Se and S are ordered here on sites with like surroundings, over which a real sample may mix them at random. The conductivity is the ordered model's. Scattering by disorder is left out, so the disordered alloy's may be several times lower, above all where it mixes unlike masses.", "The conductivity is a mean over directions, for the perfect lattice as it is at 0 K, whether or not that survives to this temperature.", "The force constants were fitted to the forces in 296 randomly displaced supercells, with Born charges found by perturbation theory with r²SCAN.", "The strongest bonds set the cubic forces' share, which says little of a loosely held atom.", "The carriers' medians are weighted by the heat that each mode carries, and that of the free path needn't be the product of the other two. These medians follow whichever modes still carry the heat, so more scattering can raise them.", "Branches are counted from the lowest at each wavevector.", "The phonons' mesh has 2,197 wavevectors, and a listed mode's share of the heat is that of all its equivalent wavevectors together. The modes nearest Γ also stand for the longer waves that the mesh misses, so their shares, and those of the lowest frequencies, depend on the mesh.", "Tunnelling between branches is in the conductivity, and is left out of the shares of the heat and of the medians.", "The grains' walls are taken to scatter every phonon. The values by axis within one grain include tunnelling.", "An element's sites are numbered in the order in which the structure lists them.", "Wavevectors q are in the reciprocal axes of the conventional cell.", "The remaining notes are on the crystal's structure and ground state.", "The gap in r²SCAN is typically 20 to 30% too narrow, by our tests."], "values": {"conductivity_W_per_m_K": 5.7, "conductivity_by_axis_W_per_m_K": {"a": 4.8, "b": 5.0, "c": 5.8}, "principal_conductivities_W_per_m_K": [4.8, 5.0, 7.4], "isotopically_pure_conductivity_W_per_m_K": 5.8, "conductivity_in_100_nm_grains_W_per_m_K": 3.5, "conductivity_by_axis_within_one_100_nm_grain_W_per_m_K": {"a": 3.0, "b": 3.1, "c": 3.4}, "frequency_below_which_heat_is_carried_in_100_nm_grains_cm-1": {"50%": 55, "90%": 108}, "percent_of_heat_by_the_lowest_three_branches_in_100_nm_grains": 83, "lattice_thermal_diffusivity_mm2_per_s": 3.8, "isochoric_heat_capacity_MJ_per_m3_K": 1.5, "heat_carriers": {"median_free_path_nm": 53, "median_speed_km_per_s": 2.3, "median_lifetime_ps": 22, "percent_of_heat_capacity_that_carries_half_the_heat": 1.6}, "frequency_below_which_heat_is_carried_cm-1": {"50%": 44, "90%": 89}, "percent_of_heat_by_frequency_cm-1": {"0 to 20": 11, "20 to 40": 31, "40 to 60": 29, "60 to 80": 15, "80 to 100": 6, "100 to 120": 2, "120 to 140": 1, "over 140": 4}, "percent_of_heat_by_branch": {"1": 32, "2": 29, "3": 28, "4": 4, "5": 1, "6": 2, "7 to 18": 4}, "modes_that_carry_the_most_heat": [{"branch": 3, "at": "q = (0, 0, 1/13)", "equivalent_wavevectors": 2, "frequency_cm-1": 23, "speed_km_per_s": 3.9, "lifetime_ps": 170, "percent_of_heat": 2.1}, {"branch": 3, "at": "q = (0, 1/13, 0)", "equivalent_wavevectors": 2, "frequency_cm-1": 22, "speed_km_per_s": 4.2, "lifetime_ps": 85, "percent_of_heat": 1.2}, {"branch": 2, "at": "q = (0, 1/13, −1/13)", "equivalent_wavevectors": 2, "frequency_cm-1": 14, "speed_km_per_s": 2.9, "lifetime_ps": 150, "percent_of_heat": 1.0}, {"branch": 3, "at": "q = (0, 1/13, −1/13)", "equivalent_wavevectors": 2, "frequency_cm-1": 24, "speed_km_per_s": 4.4, "lifetime_ps": 61, "percent_of_heat": 1.0}, {"branch": 1, "at": "q = (1/13, 0, −1/13)", "equivalent_wavevectors": 2, "frequency_cm-1": 11, "speed_km_per_s": 2.4, "lifetime_ps": 200, "percent_of_heat": 1.0}, {"branch": 1, "at": "q = (1/13, 0, 0)", "equivalent_wavevectors": 2, "frequency_cm-1": 12, "speed_km_per_s": 2.6, "lifetime_ps": 160, "percent_of_heat": 0.9}, {"branch": 3, "at": "q = (1/13, −1/13, 0)", "equivalent_wavevectors": 2, "frequency_cm-1": 22, "speed_km_per_s": 3.8, "lifetime_ps": 80, "percent_of_heat": 0.9}, {"branch": 2, "at": "q = (1/13, 0, −1/13)", "equivalent_wavevectors": 2, "frequency_cm-1": 13, "speed_km_per_s": 2.6, "lifetime_ps": 150, "percent_of_heat": 0.9}], "heat_capacity_weighted_anharmonic_linewidth_percent_of_frequency": 0.92, "cubic_forces_at_classical_thermal_displacements_percent_of_harmonic": 16, "four_phonon_percent_of_heat_carrying_phonons_scattering": 13, "tunnelling_percent_of_conductivity": 1}, "structure": {"cell": {"a": 5.611, "b": 5.718, "c": 5.937, "alpha": 117.49, "beta": 118.06, "gamma": 90.1}, "sites": [["Ga", "1a", 0, 0, 0], ["P", "1a", 0.2567, 0.7616, 0.5057], ["Se", "1a", 0.8854, 0.4092, 0.2509], ["S", "1a", 0.1543, 0.0935, 0.7446], ["S", "1a", 0.3552, 0.8577, 0.2605], ["S", "1a", 0.5937, 0.6569, 0.7444]], "relaxed_in": "r²SCAN", "starting_structure": "a calculated one from the Open Quantum Materials Database"}, "ground_state": {"method": "r²SCAN", "program": "dft", "energy_above_hull_meV_per_atom": 3, "magnetic_order": "none"}, "notes_on_the_results": {"notes": ["The direction of the lowest principal value lies 14° from a.", "The conductivity would be 17% higher without four-phonon scattering, and unchanged in the relaxation-time approximation.", "Our own correction for the longest sound waves, which phono3py's mesh samples poorly, gives 9% of the conductivity.", "By the fitted force constants, the lowest optical mode at Γ is 77 cm⁻¹, with 55% of its kinetic energy on Se, 30% on S (19% on S2) and 14% on Ga; and the lowest mode of the waves that double the cell, at q = (0, 1/2, 1/2), is 40 cm⁻¹, with 40% of its kinetic energy on Se, 27% on Ga and 25% on S (13% on S3 and 11% on S1). Under 40 cm⁻¹ the fit can be off by tens of cm⁻¹, and can hide a weak instability. A mode can be low because its atoms are heavy, so these shares needn't show which atom is held most loosely.", "A separate calculation of its harmonic spectrum, by frozen waves, found no imaginary mode at its own wavevectors."]}, "run_times": {"this_property": ["Drawing of randomly displaced supercells: 2 s on 4 vCPUs (AMD EPYC).", "r²SCAN single point, 298 runs: from 7 s (18 atoms, 12 k-points) to 27 s (30 atoms, 12 k-points) on 4 vCPUs (AMD EPYC), summing to 78 min.", "r²SCAN single point, 2 runs (30 atoms, 16 k-points): 10 s each on 16 vCPUs (AMD EPYC).", "r²SCAN DFPT permittivity and Born charges with their ground state (6 atoms, 120 k-points, further k-points of its own for the field's response): 13 s on 16 vCPUs (AMD EPYC).", "phono3py and FourPhonon, phonon Boltzmann transport with three-phonon scattering and randomly sampled four-phonon processes, after a fit of force constants to given forces (6 atoms, 2,197 three-phonon q-points): 17 min on 16 vCPUs (AMD EPYC).", "Together these used 9.9 vCPU-hours."]}}